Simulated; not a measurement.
{"material": "amorphous Hf₆₂Al₂₇La₁₁ oxide", "nominal_atomic_percent": {"Al": 9.61, "Hf": 22.06, "La": 3.91, "O": 64.41}, "how_its_cells_were_made": "The learned potential PET-MAD-S 1.6 cooled 6 melts of about 103 atoms (starting temperature 4200 to 4400 K) at 93 to 96 K/ps, with its pressure corrected to DFT's, to 45% of their starting temperature, and then to 300 K in a few ps. VASP, in r²SCAN+rVV10 without spin, then relaxed each glass's atoms and volume at 0 K. Springs kept the hot anions from pairing. So fast a quench leaves more disorder than a real glass has, and the composition may really crystallise or unmix.", "cell": "Number 6 of 6. One cell's values scatter about the glass's.", "atoms_in_the_cell": {"Al": 10, "Hf": 23, "La": 4, "O": 67}, "structure": {"method": "A learned potential's quench, last relaxed in r²SCAN+rVV10 by our DFT code.", "cubic_cell_side_angstrom": 10.858, "positions_angstrom": {"Al": [[9.99, 2.19, 5.61], [8.48, 5.9, 7.71], [0.57, 5.36, 7.31], [9.18, 3.84, 1.18], [7.23, 1.93, 2.4], [4.66, 9.17, 0.07], [1.59, 1.26, 3.31], [7.54, 3.68, 5.72], [7.74, 6.4, 10.78], [4.43, 2.06, 0.68]], "Hf": [[4.41, 0.99, 8.51], [2.08, 0.07, 10.76], [2.58, 8.07, 9.36], [10.58, 5.1, 4.12], [9.36, 7.89, 2.78], [4.21, 5.83, 0.72], [10.37, 2.99, 9.06], [2.82, 3.69, 9.5], [6.26, 0.67, 5.91], [10.57, 8.28, 6.07], [4.56, 0.16, 3.06], [6.76, 5.34, 2.79], [0.59, 0.02, 7.85], [9.97, 0.67, 0.97], [1.79, 3.78, 1.9], [3.59, 6.1, 3.99], [8.62, 10.69, 4.02], [4.84, 3.16, 4.18], [3.25, 9.36, 6.11], [0.31, 5.95, 0.17], [7.51, 1.44, 9.78], [6.32, 8.31, 4.92], [7.33, 9.65, 1.0]], "La": [[5.12, 5.77, 7.47], [7.66, 9.08, 8.14], [1.84, 8.55, 2.57], [2.27, 2.73, 6.18]], "O": [[1.79, 5.19, 3.46], [7.24, 0.87, 0.99], [10.09, 9.34, 4.26], [0.37, 1.11, 9.73], [9.14, 5.3, 0.15], [6.68, 0.63, 3.7], [8.54, 1.23, 5.54], [2.75, 2.68, 3.44], [8.91, 7.29, 6.73], [8.71, 10.65, 10.22], [4.76, 10.57, 6.9], [4.85, 9.54, 4.56], [3.43, 8.06, 7.59], [6.16, 2.64, 6.09], [6.35, 9.23, 10.2], [3.76, 7.12, 2.26], [0.9, 1.9, 1.78], [0.71, 10.35, 1.27], [5.33, 2.13, 2.31], [0.51, 1.65, 4.65], [10.59, 4.33, 2.17], [6.3, 5.82, 0.82], [7.47, 9.83, 5.74], [7.59, 3.62, 1.82], [2.12, 5.66, 0.94], [5.36, 9.64, 1.68], [7.27, 4.98, 6.85], [2.77, 9.03, 0.5], [9.24, 3.76, 5.19], [3.53, 0.68, 1.35], [3.55, 3.64, 0.71], [6.76, 3.85, 4.11], [8.61, 6.0, 3.23], [8.18, 7.76, 0.94], [3.99, 4.57, 5.41], [7.55, 8.79, 3.36], [2.52, 0.71, 7.46], [3.93, 2.97, 7.94], [1.44, 4.03, 8.11], [6.62, 0.63, 8.13], [8.49, 2.68, 8.59], [7.59, 6.62, 9.07], [10.7, 7.04, 4.27], [2.96, 7.77, 4.83], [0.82, 3.9, 10.57], [9.03, 1.49, 2.75], [9.93, 4.98, 8.18], [9.15, 9.95, 1.99], [3.04, 1.75, 10.03], [1.28, 9.67, 6.24], [5.76, 6.52, 4.19], [4.34, 7.49, 10.37], [10.78, 1.96, 7.22], [4.45, 1.31, 4.84], [0.71, 4.52, 5.75], [4.67, 4.74, 2.71], [3.94, 10.25, 9.67], [6.05, 7.73, 6.8], [2.55, 10.64, 3.62], [1.12, 6.76, 9.5], [5.55, 1.96, 10.16], [0.88, 6.99, 6.92], [9.87, 9.73, 7.42], [10.85, 7.41, 1.51], [1.38, 9.65, 9.23], [9.34, 2.49, 0.08], [4.02, 5.24, 9.51]]}}, "density": {"method": "The volume that VASP's r²SCAN+rVV10 gave after the learned potential's quench.", "known_error": "It was 4% from the measured density (root mean square) in 45 oxide glasses and dense films.", "g_per_cm3": 7.79}, "thermal_conductivity": {"method": "Calculated by the harmonic theory of Allen and Feldman, in r²SCAN+rVV10 without spin, by our plane-wave PAW DFT code. That relaxed the cell's atoms again at its volume, to 0.003 eV/Å, and found its force constants by perturbation theory, at 500 eV and Γ. They were interpolated to 4×4×4 wavevectors, with the long-ranged forces of the Born charges. A mode's diffusivity sums its couplings to the others by the heat flux, and we gave that sum's delta function a Gaussian's standard deviation of 1.2 meV, which is four spacings of the lower half of the modes. The modes have Bose–Einstein statistics, and the structure is frozen at every temperature. Anharmonicity, the long free paths of sound waves, any electrons' heat and a film's interfaces are left out.", "known_error": "It usually reads low, and it failed its check on films. For about 55 bulk oxide glasses at room temperature, it gave a median 0.8 of the measured value, and 0.65 to 1.1 for eight in ten. About a quarter of those were measured as diffusivities, which we multiplied by our own heat capacities. For 19 oxide and nitride films the median was 0.8 too, but that range was 0.5 to 1.6, and it predicted the changes between one laboratory's films no better than assuming none. In–Zn and In–Ga–Zn oxides read 0.45 to 0.75, and no oxide of Hf or Zr could be checked. Other temperatures are nearly unchecked, and the cold values can be much lower still, as Si₃N₄'s was at 100 K.", "cautions": ["Some of these results are doubtful; see the notes after them."], "at_300_k_w_per_m_k": 0.835, "along_x_y_and_z_at_300_k_w_per_m_k": [0.829, 0.837, 0.839], "by_temperature_w_per_m_k": {"100 K": 0.394, "150 K": 0.55, "200 K": 0.674, "250 K": 0.767, "300 K": 0.835, "400 K": 0.922, "500 K": 0.971, "600 K": 1.0}, "notes_on_the_results": {"cautions": ["In this cell, some interpolated modes away from Γ are imaginary, and are left out."]}}, "dielectric_response": {"method": "Perturbation theory in r²SCAN+rVV10 by our DFT code, on a shifted 2×2×2 mesh, with the ions' part from the harmonic modes at Γ. One soft mode can dominate that part in a cell.", "known_error": "These weren't themselves checked against measurements. In 356 oxide cells both constants were a median 2% above those of a method in VASP, whose static constant erred by about 25% against measured oxides. That one was 1.6 to 1.8 times too high for five of nine films with much La or Zr, and only 0.4 to 0.6 of the four highest measured constants, those of Nb₂O₅, SrTa₂O₆, LaLuO₃ and a bismuth borate.", "electronic_dielectric_constant": 3.99, "static_dielectric_constant": 18.2, "mean_born_charges_e": {"Al": 2.95, "Hf": 4.77, "La": 4.27, "O": -2.33}}, "run_times": ["r²SCAN+rVV10 relaxation, perturbation theory with a field and Allen–Feldman sums in our DFT code (104 atoms): 848 s on 16 vCPUs (AMD EPYC)."]}